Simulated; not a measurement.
{"formula": "Cs2Al2O(PO4)2", "space_group": "P-1", "property": "orbital make-up of the electronic states", "method": {"name": "r²SCAN, with Löwdin's projections of the states", "program": "our DFT code", "known_error": "In our tests on 61 crystals, our DFT code and VASP agreed within 0.05 eV on a centre and 1 point on a share nine times in ten, but another choice of orbitals often changes a share by 10 to 60% of itself, and typically moves a centre by 0.1 eV, or by 0.3 for an early metal's d and 0.7 for a metal's p."}, "notes": ["Our DFT code projects the states on free atoms' orbitals, made orthogonal by Löwdin's method, and our own script averages over energy, so counts and shares are approximate.", "A shell's centre is the mean energy of the middle 80% of its filled states, over all its element's atoms, and its marks are the means around their 10% and 90% points. Its count includes its share of the bonds, so a formally empty shell has one too.", "What a shell has below the lowest energy that is counted, as in the 2s bands of N, O and F, is left out, so its count can be short.", "Energies are from the valence-band top, and states are counted down to −12 eV, or −17 for Cs 5p. A shell may have gaps between its marks, so its centre is a mean and needn't be a level. Weight in a distant band can pull a mark far out, and the centre too.", "The shares of the highest filled and the lowest empty state are means over any states that are degenerate with them. Those within 0.3 eV can differ, since a flatter band nearby can outweigh that state.", "The empty d shell of Cs isn't projected on, so the other atoms' shares take in part of that weight.", "These states are calculated without spin–orbit coupling, which would split Cs 5p.", "The remaining notes are on the crystal's structure and ground state.", "The gap in r²SCAN is typically 20 to 30% too narrow, by our tests."], "caution": "Some of these results are doubtful; see the notes after them.", "values": {"filled_shells": {"Cs 5p": {"electrons_per_atom": 5.9, "centre_eV": -5.85, "lower_mark_eV": -6.2, "upper_mark_eV": -5.0}, "Al 3p": {"electrons_per_atom": 0.7, "centre_eV": -4.11, "lower_mark_eV": -7.3, "upper_mark_eV": -1.0}, "P 3p": {"electrons_per_atom": 1.1, "centre_eV": -5.01, "lower_mark_eV": -6.7, "upper_mark_eV": -2.0}, "O 2p": {"electrons_per_atom": 5.1, "centre_eV": -2.49, "lower_mark_eV": -6.4, "upper_mark_eV": -0.3}}, "shares_within_0.3_eV_of_the_valence_band_top_percent": {"O 2p": 97, "P 3p": 1, "the rest": 2}, "shares_within_0.3_eV_of_the_conduction_band_bottom_percent": {"O 2p": 2, "Al 3p": 1, "the rest": 97}, "shares_of_the_highest_filled_state_percent": {"O 2p": 97, "the rest": 2}, "shares_of_the_lowest_empty_state_percent": {"the rest": 99}}, "structure": {"cell": {"a": 4.928, "b": 7.148, "c": 8.073, "alpha": 96.43, "beta": 106.9, "gamma": 108.73}, "sites": [["Cs", "2i", 0.2278, 0.7983, 0.6504], ["Al", "2i", 0.1525, 0.2362, 0.969], ["P", "2i", 0.384, 0.6488, 0.2256], ["O", "1a", 0, 0, 0], ["O", "2i", 0.0893, 0.696, 0.2002], ["O", "2i", 0.2804, 0.4143, 0.1724], ["O", "2i", 0.4001, 0.2643, 0.5876], ["O", "2i", 0.4805, 0.2605, 0.9125]], "relaxed_in": "r²SCAN", "starting_structure": "a calculated one from the Materials Project"}, "ground_state": {"method": "r²SCAN", "program": "our DFT code", "energy_above_hull_meV_per_atom": 0, "magnetic_order": "none"}, "notes_on_the_results": {"notes": ["The highest energy at which Cs 5p holds most of the states is −5.65 eV, with no empty range between that and the next filled states.", "The rest of the states lies in shells that aren't named, such as most elements' outer s, or in no orbital, as between the atoms. At the conduction-band bottom it is so large that the named shells are a poor description. Most metals' empty p shells aren't projected on, so their neighbours' counts and shares take in part of that weight."]}, "run_times": {"this_property": ["Our DFT code, r²SCAN single point with density of states (15 atoms, 96 k-points, 936-point k-mesh for the density of states): 37 s on 16 vCPUs (AMD EPYC)."]}}